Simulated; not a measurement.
{"formula": "NbCuAuZn", "space_group": "P4mm", "property": "plasma frequency and Fermi velocity", "method": {"name": "r²SCAN", "program": "The DFT code and BoltzTraP2 26.3.1", "known_error": "In our tests on 28 metals, its plasma frequencies missed the measured ones by 13% in the median and were mostly too high, most of all in the magnets Fe and FeSn, at 1.7 and 2.6 times the measured."}, "notes": ["BoltzTraP2 interpolated the bands from 315 irreducible k-points. The sums over the Fermi surface are at 300 K, without spin–orbit coupling. The plasma frequency is Drude's, unscreened. All electrons are taken to have one mean free path λ, which isn't calculated. Correlations that make electrons heavier are left out."], "values": {"plasma_frequency_eV": 6.48, "rms_fermi_velocity_1e5_m_per_s": 6.05, "resistivity_times_mean_free_path_1e-16_ohm_m2": 7.88, "lowest_plasma_frequency_eV": 4.68, "highest_plasma_frequency_eV": 7.21, "resistivity_times_mean_free_path_along_best_axis_1e-16_ohm_m2": 6.38, "resistivity_times_mean_free_path_along_worst_axis_1e-16_ohm_m2": 14.9}, "structure": {"cell": {"a": 2.862, "c": 7.344}, "sites": [["Nb", "1a", 0, 0, 0], ["Cu", "1b", 0.5, 0.5, 0.249], ["Au", "1b", 0.5, 0.5, 0.7097], ["Zn", "1a", 0, 0, 0.451]], "relaxed_in": "r²SCAN", "starting_structure": "a calculated one from the Alexandria database"}, "ground_state": {"method": "r²SCAN", "program": "dft", "energy_above_hull_meV_per_atom": 67, "magnetic_order": "none"}, "notes_on_the_results": {"notes": ["The plasma frequency is 7.21 eV in the ab plane and 4.68 along c, with a root mean square of 6.48. On their own k-mesh, these sums have 0.66 states per eV and atom at the Fermi level.", "The resistivity times λ is 6.38 × 10⁻¹⁶ Ω m² in the ab plane and 14.9 along c, with a harmonic mean of 7.88."]}, "run_times": {"this_property": ["r²SCAN single point with band energies, 3 runs (4 atoms, 726 k-points): from 9 s (bands at 126 k-points) to 20 s (bands at 320 k-points) on 4 vCPUs (AMD EPYC), summing to 48 s.", "BoltzTraP2, band interpolation and Boltzmann transport, 2 runs (4 atoms, 4 bands): 12 s (126 irreducible k-points) and 12 s (315 irreducible k-points) on 4 vCPUs (AMD EPYC).", "Together these used 4.8 vCPU-minutes."]}}